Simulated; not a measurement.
{"formula": "Sn4Te2SeS", "space_group": "P2/m", "property": "a calculation that gave no result", "of": {"calculation": "the study of a defect", "settings": {"put": "vacancy", "on": "Te", "light": true}}, "method": {"name": "the study of a defect, for the crystal as relaxed in r²SCAN+rVV10", "program": "dft"}, "notes": ["The remaining notes are on the crystal's structure and ground state.", "The ground state's two gaps alone don't show whether spin–orbit coupling has inverted the bands."], "caution": "The crystal's structure or ground state is in some doubt; see the notes after the results.", "structure": {"cell": {"a": 7.446, "b": 4.327, "c": 7.492, "beta": 109.6}, "sites": [["Sn", "2m", 0.2706, 0, 0.7518], ["Sn", "2n", 0.273, 0.5, 0.2622], ["Te", "1a", 0, 0, 0], ["Te", "1f", 0, 0.5, 0.5], ["Se", "1e", 0.5, 0.5, 0], ["S", "1g", 0.5, 0, 0.5]], "relaxed_in": "r²SCAN+rVV10", "starting_structure": "a calculated one from the Alexandria database"}, "ground_state": {"method": "r²SCAN+rVV10", "program": "dft", "energy_above_hull_meV_per_atom": 50, "magnetic_order": "none"}, "notes_on_the_results": {"notes": ["The crystal has no gap in HSE06, so its defects have no levels.", "The remaining notes are on the crystal's structure and ground state.", "The ground state's bands, in r²SCAN+rVV10, touch or overlap only slightly, and that functional can close a real gap."]}, "run_times": {"this_calculation": ["r²SCAN single point (8 atoms, 48 k-points): 11 s on 4 vCPUs (Intel Xeon).", "r²SCAN single point (8 atoms, 384 k-points): 9 s on 16 vCPUs (Intel Xeon).", "r²SCAN single point with band energies (8 atoms, 224 k-points, bands at 297 k-points): 16 s on 16 vCPUs (Intel Xeon).", "r²SCAN single point with band energies, 2 runs (8 atoms, 224 k-points): 27 s (bands at 22 k-points) and 34 s (bands at 37 k-points) on 4 vCPUs (Intel Xeon).", "HSE06 single point with band energies (8 atoms, 80 k-points, bands at 8 k-points): 2.6 min on 16 vCPUs (AMD EPYC).", "Together these used 53 vCPU-minutes."]}}